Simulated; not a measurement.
{"formula": "CsAu2F7", "space_group": "C2/c", "property": "point defect", "of": {"defect": "Cl on F's site", "site": ["F", "4e", 0, 0.6805, 0.25]}, "method": {"name": "r²SCAN supercell at one k-point, searched from several starting structures in PBEsol, corrected for its size, and set against HSE06's band edges", "program": "VASP 6.6.1, with our DFT code for the band edges and the permittivity, and pydefect 0.10.1 for the correction"}, "notes": ["The band edges are HSE06's, by our DFT code, 4.0 eV apart. Aligned by the mean electrostatic potential, HSE06's valence-band top lies 1.06 eV below r²SCAN's, and its conduction-band bottom 0.64 eV above r²SCAN's, whose gap is 2.30 eV with the supercell's settings. These values leave out spin–orbit coupling, which narrows the ground state's gap by 0.13 eV. Unless it is said below, a deep level stays put while those edges move, so its depth changes by that edge's shift.", "An electron that might trap itself beside it wasn't sought. Only the nearest neighbours are listed, so longer bonds may be left out.", "The remaining notes are on the crystal's structure and ground state.", "In our tests on compounds of Rh, Ir, Pd, Pt or Au with oxygen or a halogen, the gap in r²SCAN was typically 30 to 50% narrower than HSE06's, which may itself be too wide.", "With spin–orbit coupling a gap in r²SCAN is usually too narrow, so it needn't be nearer the real one than the gap without."], "caution": "Some of these results are doubtful; see the notes after them.", "values": {"stable_charges": null, "transition_levels": null, "formation_energy_with_fermi_level_at_valence_band_top_eV": null, "formation_energy_with_fermi_level_in_mid_gap_eV": null}, "structure": {"cell": {"a": 11.452, "b": 10.803, "c": 7.464, "beta": 125.14}, "sites": [["Cs", "4e", 0, 0.193, 0.25], ["Au", "8f", 0.1868, 0.3999, 0.8533], ["F", "4e", 0, 0.6805, 0.25], ["F", "8f", 0.1322, 0.0333, 0.0486], ["F", "8f", 0.1421, 0.453, 0.4478], ["F", "8f", 0.2328, 0.2509, 0.7628]], "relaxed_in": "r²SCAN", "starting_structure": "a calculated one from the Materials Project"}, "ground_state": {"method": "r²SCAN", "program": "our DFT code", "energy_above_hull_meV_per_atom": 0, "magnetic_order": "none"}, "notes_on_the_results": {"notes": ["Charges from +2 to −2 were calculated, in a supercell of 80 atoms whose images lie 11.5 Å apart. There, at one mean-value k-point, away from Γ, VASP relaxed 16 defect structures with PBEsol, and then, with r²SCAN, the best at each charge that the defect held. A relaxation stops, often at its first step in the second functional, once it is predicted to gain under 4 meV more in the first or 8 meV in the second, and that gain is counted. One that runs out of steps may have up to 50 meV left. The size correction (after Kumagai and Oba) uses a static permittivity of 4.0 to 5.3 by axis. Of three sites it is on the one that is lowest at a charge of 0, by 0.38 and 0.53 eV in PBEsol. Its other charges were started only there, and on another site its levels may differ. Of the four sites that F has, only three were calculated.", "The defect's levels aren't settled, since at a charge of −2 a run didn't finish or didn't settle.", "The study goes on without counting those runs of the defect, so none of the numbers below is settled. That leaves no calculated state at a charge of −2, though one there may be stable. It may lie far lower, so any formation energy below may be far too high, and any charge beyond those that were calculated is a guess. As the Fermi level rises through the gap, the defect's charge goes from +1 to 0. (+1/0) lies 0.40 eV above the valence-band top and 3.61 eV below the conduction-band bottom: its hole traps itself on and around one Au (one with 1 Cl and 3 F neighbours). That comes from the closed shell's own orbital, counted from the band edge, which avoids the self-interaction that spreads such a carrier. This level moves with that edge, so HSE06's shift is no part of its depth. This study doesn't try the perfect crystal, which may trap a hole as deeply by itself.", "At a charge of 0, it has 2 Au at 2.26 Å, where F had 2 Au at 2.01 Å, and lies 0.3 Å off the site. At a charge of +1 the defect has the trapped hole. 43% of its orbital is on one Au, with 46% in all on two F nearby. The Au's 3 bonds to F, of 1.94 Å, shorten by between 0.01 and 0.07 Å, and its bond to Cl, of 2.26 Å, lengthens by 0.04 Å.", "Formation energy, not settled: 0.64 eV with the Fermi level in mid-gap (0.24 eV at the valence-band top and 0.64 eV at the conduction-band bottom), under the conditions of growth that favour the defect most, with chemical potentials, counted from the elements at 0 K, of −1.20 eV for Cl and −1.51 eV for F, in equilibrium with Cl₂ gas at 1000 K and 1 bar, solid CsAuF₄ from the Materials Project and solid Au₃F₈ from the Materials Project.", "At a charge of +1 the defect can capture an electron from the conduction-band bottom, which frees 3.61 eV. Its luminescence isn't settled, since its levels aren't, so these numbers are only for information. The atoms then move, by 6.0 amu^½ Å in mass-weighted distance, and give 0.63 eV to phonons, so the emission peaks at 2.99 eV. Of that relaxation, 0.30 eV is the correction for the cell's size, mostly for the ions' polarisation beyond it. The motion and its forces are only those within the cell. By the forces that set off that motion, the phonons' mean energy is 51 meV, and so the Huang–Rhys factor is 12. That makes the band 0.42 eV wide at half its height in the cold, and 0.48 eV at 300 K. The two states' parabolas cross 3.6 eV up, which is the classical barrier to capture without light. Any error in HSE06's gap passes into these energies.", "At a charge of −2 at least one starting structure didn't settle, or rearranged the whole cell, and is left out."], "on_the_method": {"known_error": "This sort of defect wasn't checked systematically, but donors' levels deeper than 0.1 eV were 0.4 eV from measured ones on average, and anion vacancies' 0.6 eV; formation energies were 0.5 eV off for Schottky and Frenkel pairs, nearly all in halides, and a like calculation of neutral oxygen vacancies was 0.8 eV off."}}, "run_times": {"this_property": ["Our DFT code, r²SCAN single point (20 atoms, 3×3×3 k-mesh): 12 s on 4 vCPUs (Intel Xeon).", "Our DFT code, HSE06 single point with band energies (20 atoms, 3×3×3 k-mesh, bands at 6 k-points): 2.6 min on 16 vCPUs (AMD EPYC).", "Our DFT code, r²SCAN single point with band energies (20 atoms, 48 k-points, bands at 4 k-points): 27 s on 4 vCPUs (Intel Xeon).", "Our DFT code, r²SCAN DFPT Γ-point phonons, permittivity and Born charges with their ground state (20 atoms, 45 k-points, further k-points of its own for the field's response): 76 s on 16 vCPUs (AMD EPYC).", "pydefect, finite-size charge corrections, 12 runs: 2 to 6 s each on 4 vCPUs (Intel Xeon), summing to 34 s.", "Its runs, timed or not, include those on the perfect crystal, and any on an element, but not those behind its hull of competing phases."]}}